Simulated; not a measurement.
{"formula": "Ca2TaN3", "space_group": "Cmc2_1", "property": "electric field gradients and quadrupole couplings", "method": {"name": "r²SCAN", "program": "dft", "known_error": "In our tests on 74 crystals, 83 quadrupole couplings of various elements lay typically 10% from the measured ones, and within 25% four times in five, though small ones can be far off."}, "notes": ["The gradients are for atoms at rest. Vzz is the tensor's principal value of largest size. A coupling is the size of eQVzz/h, for the isotope's tabulated quadrupole moment Q (Stone, IAEA, INDC(NDS)-0833, 2021). A site's number counts its element's sites in the structure's order.", "Spin–orbit coupling is left out, which can move the gradients at and beside Ta. In our tests it moved some heavy elements' by next to nothing, and Bi's in Bi₂Se₃ by over half.", "The remaining notes are on the crystal's structure and ground state.", "The gap in r²SCAN is typically 20 to 30% too narrow, by our tests."], "caution": "The crystal's structure or ground state is in some doubt; see the notes after the results.", "values": {"sites": {"Ca": {"Vzz_1e21_V_per_m2": -1.5, "asymmetry": 0.44, "isotope": "43Ca", "quadrupole_coupling_size_MHz": 1.48, "highest_NQR_line_MHz": 0.31}, "Ta": {"Vzz_1e21_V_per_m2": 24.1, "asymmetry": 0.02, "isotope": "181Ta", "quadrupole_coupling_size_MHz": 1846, "highest_NQR_line_MHz": 396}, "N1": {"Vzz_1e21_V_per_m2": -1.93, "asymmetry": 0.43, "Vzz_axis": "towards a neighbouring Ta", "isotope": "14N", "quadrupole_coupling_size_MHz": 0.953, "highest_NQR_line_MHz": 0.816}, "N2": {"Vzz_1e21_V_per_m2": -1.47, "asymmetry": 0.43, "Vzz_axis": "towards a neighbouring Ta", "isotope": "14N", "quadrupole_coupling_size_MHz": 0.726, "highest_NQR_line_MHz": 0.622}}}, "structure": {"cell": {"a": 9.737, "b": 6.186, "c": 5.676}, "sites": [["Ca", "8b", 0.1657, 0.1465, 0], ["Ta", "4a", 0, 0.3999, 0.4429], ["N", "4a", 0, 0.1096, 0.3423], ["N", "8b", 0.1422, 0.4676, 0.725]], "relaxed_in": "r²SCAN", "starting_structure": "a calculated one from the Open Quantum Materials Database"}, "ground_state": {"method": "r²SCAN", "program": "dft", "energy_above_hull_meV_per_atom": 49, "magnetic_order": "none"}, "notes_on_the_results": {"notes": ["By Löwdin's projections, N1's p orbital along the axis of Vzz holds 1.41 electrons, and the two across it 1.41 each on average; N2's p orbital along the axis of Vzz holds 1.44 electrons, and the two across it 1.43 each on average. These counts move charge from anions to cations, so they compare only between sites with like neighbours, and to about 0.03 electron. In our tests an imbalance of under 0.2 electron followed the gradient poorly.", "The remaining notes are on the crystal's structure and ground state.", "The crystal lies 49 meV per atom above another structure of this formula, one built by analogy with a form of Mg₂TaN₃, in space group Cmc2_1 too but with its atoms arranged differently."]}, "run_times": {"this_property": ["r²SCAN single point with electric field gradients (12 atoms, 240 k-points): 9 s on 4 vCPUs (AMD EPYC).", "r²SCAN single point (12 atoms, 240 k-points): 14 s on 4 vCPUs (AMD EPYC).", "Together these used 92 vCPU-seconds."]}}